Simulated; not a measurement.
{"formula": "CaCu2F6", "space_group": "I4/mmm", "property": "magnetic ground state among collinear orders", "method": {"name": "r²SCAN+U (U = 3 eV on Cu)", "program": "dft", "known_error": "It can choose the wrong order, or give one to a crystal that really has none, and on three antiferromagnets of divalent Cu in our tests, r²SCAN with a U made the strongest coupling 1.3 to 1.9 times the measured one. Its competing phases and elements may have used any of our builds. Put on one zero, their energies agreed within 0.13 meV per atom in nine of ten, but about one magnetic run in fifty ended in another state."}, "notes": ["The moments are spins alone, and a site's is that within a sphere whose radius is about 0.4 of its atom's shortest bond.", "A label such as F2 counts that element's sites, in the structure's order.", "In our tests on five chlorides and bromides, the gap in r²SCAN with a U was up to 1.5 eV too narrow. We have tested no fluoride, whose gap may be several eV too narrow."], "caution": "Some of these results are doubtful; see the notes after them.", "values": {"magnetic_order": "antiferromagnetic", "kind_of_order_is_decided_in_this_method": true, "net_moment_μB_per_formula_unit": 0.0, "site_moments_μB": {"Cu": [0.77, -0.77], "F2": [0.05, -0.05]}, "list_of_orders": [{"order": "the ground state's order (spins opposed in half of the Cu–Cu pairs at 2.99 Å, all at 4.22 Å and all at 6.19 Å)", "energy_meV_per_magnetic_atom": -11.4}, {"order": "spins opposed in half of the Cu–Cu pairs at 2.99 Å, all at 4.22 Å and none at 6.19 Å", "energy_meV_per_magnetic_atom": -9.5}, {"order": "spins opposed in half of the Cu–Cu pairs at 2.99 Å, half at 4.22 Å and half at 6.19 Å", "energy_meV_per_magnetic_atom": -6.8}, {"order": "spins opposed in all of the Cu–Cu pairs at 2.99 Å, none at 4.22 Å and all at 6.19 Å", "energy_meV_per_magnetic_atom": -2.2}, {"order": "parallel spins", "energy_meV_per_magnetic_atom": 0}]}, "structure": {"cell": {"a": 4.222, "c": 12.369}, "sites": [["Ca", "2a", 0, 0, 0], ["Cu", "4d", 0, 0.5, 0.25], ["F", "4e", 0, 0, 0.2412], ["F", "8g", 0, 0.5, 0.1011]], "relaxed_in": "r²SCAN+U (U = 3 eV on Cu)", "starting_structure": "a calculated one from the Alexandria database"}, "ground_state": {"method": "r²SCAN+U", "program": "dft", "energy_above_hull_meV_per_atom": 77}, "notes_on_the_results": {"notes": ["By their coarse meshes of k-points, the list's energies can be several meV off.", "Another structure of this formula, one from Alexandria in space group C2/m, lies 32 meV per atom below the crystal.", "Spins are opposed in half of the Cu–Cu pairs at 2.99 Å and in all at 4.22 Å. The pairs that F bridges at over 140° are Cu–F–Cu at 4.22 Å (174°), all opposed.", "This is the lowest state found from nine collinear starts. The list's distances and energies, per Cu, are from rougher runs with fewer k-points, on the structure relaxed from parallel spins. With the two compared states relaxed and with the full k-points, this state lies 11.4 meV per Cu below parallel spins. The list leaves out further states, from −1.9 up.", "The electrons with a U may settle in several states, and this is the lowest that a search found in this cell."]}}